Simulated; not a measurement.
{"formula": "NbCoAs", "space_group": "Pnma", "property": "dilute substitutional solute", "of": {"solute": "Au"}, "method": {"name": "r²SCAN supercell, relaxed in a fixed cell and corrected for its strain", "program": "dft", "known_error": "In pure non-magnetic metals, plain r²SCAN missed 22 measured heats of solution by 0.13 eV on average and up to 0.5, 32 changes of volume by 0.6 Å³ and up to 3.8, with transition metals' the worst, and 18 bindings with a vacancy by 0.07 eV and up to 0.2, and all three heats at saturation were 0.3 to 0.7 eV too high; no compound was checked; no magnet was checked in this functional."}, "notes": ["One atom of Au took the place of one of As or Nb or Co in a ferromagnetic supercell of 48 atoms that repeats every 9.5 Å, and the atoms were relaxed in the fixed cell. Each of three unlike sites was calculated.", "The remaining notes are on the crystal's structure and ground state.", "r²SCAN puts the magnetic metals Cr, Fe and Co too low in energy beside many of their compounds, so one that has been made can seem unstable, most of all where that element is among its competing phases.", "r²SCAN can give a metal moments that are too large, or that the real one lacks, and can choose the wrong order."], "structure": {"cell": {"a": 6.302, "b": 3.715, "c": 7.139}, "sites": [["Nb", "4c", 0.02, 0.25, 0.1712], ["Co", "4c", 0.1462, 0.25, 0.5659], ["As", "4c", 0.28, 0.25, 0.8793]], "relaxed_in": "r²SCAN", "starting_structure": "a calculated one from the Materials Project"}, "values": {"replaces": "As", "heat_of_solution_from_its_element_eV": 1.1, "chemical_potential_of_the_replaced_atom_for_that_heat_from_its_element_eV": -1.25, "heat_of_solution_at_saturation_eV": 1.18, "change_of_volume_Å3_per_solute_atom": 5.5}, "ground_state": {"method": "r²SCAN", "program": "dft", "energy_above_hull_meV_per_atom": 32, "magnetic_order": "ferromagnetic"}, "notes_on_the_results": {"notes": ["Its heat of solution on As is 1.10 eV, counted from fcc Au (space group Fm-3m). By these energies the host lies above a mixture of other phases, and so can't grow in equilibrium. The conditions that those would set stand in for its growth, and of them the one that favours the solute most is taken, with a chemical potential, counted from the element at 0 K, of −1.25 eV for As, in equilibrium with solid NbAs from the Materials Project and solid Nb₂As (structure by analogy). The heat would be 1.67 eV on Nb and 2.19 eV on Co, in the growth that favours each. So those differences needn't be site preferences. The Au prefers the site of As to that of Co by 1.09 eV where the host is grown poorest in As, and the site of Nb to that of As by 0.26 eV where it is poorest in Nb or Co. At saturation the heat on As is 1.18 eV, with chemical potentials, counted from the elements at 0 K, of −0.08 eV for Au and −1.25 eV for As, in equilibrium with solid NbAs from the Materials Project, solid Nb₂As (structure by analogy) and solid NbAu₂ from the Materials Project. That heat depends on how stable solid Nb₂As really is, for which only a predicted structure was used. The higher the heat at saturation, the less dissolves. The host lies 32 meV per atom above its competing phases of other formulas, and is taken as level with them for the chemical potentials, which is a convention: setting them by the host and some of those phases could move a heat by many times that much.", "With the Au on As, relaxing moves the nearest atoms: 4 Co by 0.17 Å outwards on average; 5 Nb by 0.04 Å outwards on average. The Au ends 0.04 Å off the site, and as nearest neighbours has 4 Co at 2.50 to 2.55 Å and 5 Nb at 2.71 Å. By the cell's stress and the host's bulk modulus, each atom of Au would swell the crystal by 5.5 Å³, or 39% of a mean atom's volume. For the fixed cell's strain, 0.02 eV has been taken off its energy there. The Au has next to no moment. It changes the crystal's net moment by −1.41 μB.", "On Nb the Au would change the volume by +2.7 Å³, and has 5 As at 2.61 to 2.76 Å, 6 Co at 2.80 to 3.09 Å and 2 Nb at 3.04 Å. On Co it would change the volume by +10.0 Å³, and has 4 As at 2.52 to 2.55 Å, 2 Co at 2.83 Å and 5 Nb at 2.89 Å.", "No site between the atoms was calculated. Each cell was relaxed again after the Au had been pushed 0.3 Å off its place, so that no symmetry could hold it. That gained no more than 0.02 eV. A lower form may still have been missed. Zero-point motion and the entropy of vibrations are left out."]}, "run_times": {"this_property": ["Choice of a supercell: 2 s on 16 vCPUs (AMD EPYC).", "r²SCAN single point, 6 runs (spin-polarised): from 16 s (12 atoms, 864 k-points) to 11 min (48 atoms, 6×6×6 k-mesh) on 16 vCPUs, summing to 31 min.", "r²SCAN relaxation in a fixed cell, 9 runs (48 atoms, 3×3×3 k-mesh, spin-polarised): from 63 s (4 steps) to 7.2 min (6 steps) on 16 vCPUs, summing to 25 min.", "Together these used 15 vCPU-hours.", "Its runs, timed or not, include those on the perfect crystal, but not any shared ones behind its elements' energies and its competing phases."]}}